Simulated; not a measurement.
{"fragment": "Co(CO)3", "formula": "CoC3O3", "face": "CoSi₂(110)", "about": "Part of a network of reactions for the thermal atomic layer deposition of CoSi2 on itself. The slab was cut from the crystal at rev-vdW-DF2's lattice (a = 5.349 Å), and is 7.6 Å thick, with its lowest 60% of atoms held and Co and Si outermost. In rev-vdW-DF2 its surface energy is 16% above that of the lowest face that was tried, (111), at chemical potentials midway between those of the film's equilibria with its two neighbouring solids. In rev-vdW-DF2's tests of this slab with Cl, CO and an adatom, a finer k-mesh than the energies' moved an energy of adsorption by up to 0.03 eV (1.8%), a wider cell (where the site was the same) by 0.02 eV (1.3%), and more held layers by 0.03 eV (1.8%), where the percentages are of those energies' mean size.", "method": "Plane-wave PAW DFT. rev-vdW-DF2 made the structures and vibrations, from starts that learned potentials proposed, and r²SCAN+rVV10, optB88-vdW and RPBE are single points on those structures. optB88-vdW is close kin to rev-vdW-DF2, so their agreement shows little, and RPBE has no dispersion, so it binds large fragments too weakly. A star marks what is adsorbed. Each fragment is alone in its cell on a clean face, where a film that grows is crowded and rough. Energies are electronic, with no zero-point energy unless they say so. The slab is Co30Si60, with its lowest 54 atoms held, in a cell of 1.21 nm² by 25 Å, with a dipole correction. Its k-mesh is 2×2 shifted for structures and 3×3 shifted for energies, which are extrapolated from a Gaussian smearing of 0.2 eV. Each energy had a search for lower electronic states. rev-vdW-DF2's also tested for a magnet, and the other methods have spin only where it found one. Free molecules and solids were relaxed in rev-vdW-DF2 too, in cells and meshes of their own, and each method has one cutoff for them and the slab. Atoms count as bonded within 1.22 times the sum of their covalent radii plus 0.1 Å, and hollows of different stacking aren't told apart. Wavenumbers are with the slab held still, so by the reduced mass the stretch of a bond to one of its atoms is too low, by up to about half where that atom is much the lighter.", "search": "The learned potential PET-MAD relaxed 112 starts, which were made by docking it at random sites. It then tried 96 changes to the lowest. Another learned potential relaxed 144 more starts. DFT relaxed 5 of the proposed structures.", "known_errors": ["Against 9 binding energies of H, O and small molecules on Ru, Rh and Ir, derived from measurements, the mean absolute error was 0.33 eV (29% of the mean size) in rev-vdW-DF2, 0.49 (43%) in r²SCAN+rVV10, 0.33 (29%) in optB88-vdW and 0.29 (25%) in RPBE. In rev-vdW-DF2, all of them were too strong. RPBE's error is mostly that of NH₃ and two alkanes, which it binds too weakly or not at all. In rev-vdW-DF2, 7 differences between them of over 0.2 eV (0.61 on average) were 25% off, and 100% had the right sign. So rev-vdW-DF2 missed our pass mark (0.2 eV and 25%, with differences under 50% off and 85% right in sign). Trends between faces are barely tested. No measured case had a halogen, a precursor or a large ligand, or was on Mo or a compound.", "In all 26 whole reactions that were checked against tabulated enthalpies (of metal halides, carbonyls and RuO₄), all four methods put the way from the gaseous precursor to the film too far uphill, by a mean 1.6 to 1.9 eV a molecule (47% to 57% of the mean size). Their spread doesn't show this error, and how it's shared among the steps is unknown.", "A random 75 early fragments were searched again, about three times as hard and from another seed. In rev-vdW-DF2 that found a state over 0.1 eV lower (3% of a mean formation energy) in 6 of them, by at most 0.8 eV. The larger ones among them had had about 50 to 65 starts on PET-MAD, where later ones have 112."], "first_starts_that_became_something_else_on_PET-MAD": {"Co(CO)* + 2 CO*": 3, "Co(CO)2* + CO*": 2, "CoC(CO)2* + O*": 1, "CoC(CO)* + CO* + O*": 1}, "formation_energy_eV": {"reaction": "Co(solid) + 3 CH4(g) + 3 H2O(g) → Co(CO)3* + 9 H2(g)", "rev-vdW-DF2": 3.77, "r²SCAN+rVV10": 4.51, "optB88-vdW": 3.52, "RPBE": 4.67, "range": "1.15 eV, 28% of their mean size (0.99 eV without RPBE)", "signs": "agree"}, "in_rev-vdW-DF2": {"bonded": "Co to 2 Co and 2 Si; C to 1 Co", "bonds_to_the_slab_Å": {"Co1–Si(s)": [2.29, 2.3], "Co1–Co(s)": [2.5, 2.71], "C4–Co(s)": [1.98]}, "own_bonds_Å": {"Co1–C2": 1.77, "C2–O3": 1.15, "Co1–C4": 1.89, "C4–O5": 1.17, "Co1–C6": 1.77, "C6–O7": 1.15}, "bader_charge_e": -0.36, "bader_charges_e": {"Co1": 0.29, "C2": 0.93, "O3": -1.11, "C4": 0.79, "O5": -1.09, "C6": 0.93, "O7": -1.11}, "work_function_eV": {"clean": 5.09, "with_it": 5.44}, "d_band_centre_of_the_bonded_atoms_when_clean_eV": -1.17, "largest_move_of_a_slab_atom_Å": 0.13, "wavenumbers_cm-1": "31 53 55 70 85 124 129 195 211 320 371 399 417 444 496 519 523 549 1859 1996 2026", "poses_and_their_eV_above_it_on_the_structures_mesh": [["Co to 2 Co and 2 Si; C to 1 Co", 0.0], ["Co to 2 Co and 2 Si; C to 1 Co (×2)", 0.05]], "structure_Å": "Co1 0.00 0.00 1.79; C2 -1.07 -0.98 2.81; O3 -1.72 -1.64 3.50; C4 -0.64 1.75 2.10; O5 -0.91 2.47 2.99; C6 1.45 -0.03 2.80; O7 2.37 -0.09 3.49; Co(s) 0.67 -1.90 -0.01; Co(s) -0.63 1.74 0.12; Si(s) 1.32 0.33 -0.05; Si(s) -1.26 -0.59 -0.04"}, "run_times": ["a search for a fragment's poses with the learned potential PET-MAD (97 atoms): 2,047 s on 16 vCPUs (Intel Xeon).", "relaxations with a learned potential, and not DFT (97 atoms): 35 s on one shared H100.", "rev-vdW-DF2 relaxation of a slab, 6 runs (90 to 97 atoms): 25 to 468 s each on 16 vCPUs (AMD EPYC, Intel Xeon).", "rev-vdW-DF2 single point on a slab, with a search for lower electronic states, 4 runs (90 to 97 atoms): 59 to 642 s each on 16 vCPUs (AMD EPYC, Intel Xeon).", "r²SCAN+rVV10 single point on a slab, with a search for lower electronic states, 2 runs (90 to 97 atoms): 132 to 323 s each on 16 vCPUs (AMD EPYC, Intel Xeon).", "optB88-vdW single point on a slab, with a search for lower electronic states, 2 runs (90 to 97 atoms): 77 to 154 s each on 16 vCPUs (Intel Xeon).", "RPBE single point on a slab, with a search for lower electronic states, 2 runs (90 to 97 atoms): 38 to 40 s each on 16 vCPUs (AMD EPYC).", "rev-vdW-DF2 force constants of an adsorbate by finite differences in the DFT code, 2 runs (97 atoms): 433 to 496 s each on 16 vCPUs (AMD EPYC, Intel Xeon)."]}